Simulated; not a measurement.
{"layers_of": "Cp", "formula": "C5H5", "series": "Only the coverage changes.", "abbreviations": {"Cp": "cyclopentadienyl, C5H5"}, "face": "TiN(100)", "about": "Part of a network of reactions for the thermal atomic layer deposition of TiN on itself. The slab was cut from the crystal at rev-vdW-DF2's lattice (a = 4.230 Å), and is 6.4 Å thick, with its lowest 50% of atoms held and N and Ti outermost. In rev-vdW-DF2 it had the lowest surface energy of 6 endings with the film's own formula, of 6 low-index faces that aren't polar, each in its smallest cell. In rev-vdW-DF2's tests of this slab with Cl, CO and an adatom, a finer k-mesh than the energies' moved an energy of adsorption by up to 0.03 eV (1.4%), a wider cell (where the site was the same) by 0.010 eV (0.5%), and more held layers by 0.12 eV (6.2%), where the percentages are of those energies' mean size. Its low work function can bring the program's warning of density in the vacuum, but 7.5 Å more vacuum moved the energies of NH₃, NH₂ and Br by under 0.001 eV (0.1% of their binding). Vibrations are taken on a rigid slab, so by the reduced mass the stretch of a bond to one of its N, other than H's, can be a quarter or more too low.", "method": "Plane-wave PAW DFT in our DFT code. rev-vdW-DF2 made the structures and vibrations, from starts that learned potentials proposed, and r²SCAN+rVV10, optB88-vdW and RPBE are single points on those structures. optB88-vdW is close kin to rev-vdW-DF2, so their agreement shows little. RPBE has no dispersion, so it binds large fragments too weakly, to the slab and to each other. A star marks what is adsorbed. Energies are electronic, with no zero-point energy unless they say so. PET-MAD ran with D3 dispersion. The slab is Ti60N60, with its lowest 60 atoms held, in a cell of 1.34 nm² by 25 Å, with a dipole correction. Its k-mesh is 2×2 shifted for structures and 2×2 shifted for energies, which are extrapolated from a Gaussian smearing of 0.2 eV. Each energy had a search for lower electronic states. rev-vdW-DF2's also tested for a magnet, and the other methods have spin only where it found one. Each layer is the lowest that was found with every copy whole and touching the slab, and with no atom of the slab over about 1.8 Å from its site. It has to repeat with the cell, so an order that doesn't fit is missed. Copies may not come within bonding distance, of about 1.25 single bonds, except by metal, Si or B atoms, or as bare P. Nothing here tests a layer against breaking up, or against a compound of the film. The cell holds only a few copies, and some counts can't pack evenly in it. So where the binding jumps, and by how much, depends on the cell as well as on the ligand. ", "known_errors": ["Against 9 binding energies of H, O and small molecules on Ru, Rh and Ir, derived from measurements, the mean absolute error was 0.33 eV (29% of the mean size) in rev-vdW-DF2, 0.49 (43%) in r²SCAN+rVV10, 0.33 (29%) in optB88-vdW and 0.29 (25%) in RPBE. In rev-vdW-DF2, all of them were too strong. RPBE's error is mostly that of NH₃ and two alkanes, which it binds too weakly or not at all. In rev-vdW-DF2, 7 differences between them of over 0.2 eV (0.61 on average) were 25% off, and 100% had the right sign. So rev-vdW-DF2 missed our pass mark (0.2 eV and 25%, with differences under 50% off and 85% right in sign). Trends between faces are barely tested. No measured case had a halogen, a precursor or a large ligand, or was on Mo or a compound.", "Against the 7 densest layers seen in vacuum on Ru and Rh, the mean absolute error was 0.10 of a layer (17% of the mean size) in rev-vdW-DF2, 0.14 (23%) in r²SCAN+rVV10, 0.10 (17%) in optB88-vdW and 0.08 (14%) in RPBE. Ours end where one more molecule binds by under 30 kT, partly at assumed temperatures, and Cl's and Br's were 56% and 31% too dense in rev-vdW-DF2, though slow sticking may limit the measured ones. Against 2 measured falls of binding with coverage on Ru, the mean absolute error was 0.18 eV (41% of the mean size) in rev-vdW-DF2, 0.15 (34%) in r²SCAN+rVV10, 0.18 (40%) in optB88-vdW and 0.07 (16%) in RPBE. So rev-vdW-DF2 met our pass mark (20% in the layers, and 0.2 eV and 50% in the falls). No measured case was of a large ligand, or on Mo or a compound.", "For 42 random fragments and faces, a search twice as long from another seed differed by 0.010 eV a copy on average over 216 counts (4% of their mean change with coverage), and 0.24 at worst, where no atom of the slab had moved by over 0.8 Å. Where one had, it was 0.037 eV a copy on average over 69 counts (11% of their mean change with coverage), and 0.23 at worst.", "In 54 random cases with no spin in the narrower cells, VASP's r²SCAN+rVV10 gave the changes in a copy's mean energy with coverage within 0.011 eV of this program's on average (2.4% of their mean size), and 0.05 eV at worst."], "search": "At each count the learned potential PET-MAD began 64 to 96 relaxations, of ordered and random arrangements and of changes to the lowest. Another learned potential also ranked the lowest, with short anneals. DFT relaxed up to 5 of each count, and a lower one may exist.", "reaction": "5 CH4(g) → (Cp)* + 7.5 H2(g)", "how_to_read": "A further copy's energy is the mean for those added since the row before. Structures have z from the clean slab's highest atom, and leave out H. Distances between copies leave out H.", "clean_face_in_rev-vdW-DF2": {"sides_Å": [[12.33, 0.0], [-5.8, 10.88]], "repeats_of_its_smallest_cell": 15, "work_function_eV": 3.18, "highest_atoms_Å": "Ti -0.35 7.62 -2.17; Ti 2.55 8.34 -2.17; Ti 5.45 9.07 -2.17; Ti 0.37 4.72 -2.17; Ti 3.27 5.44 -2.17; Ti 6.18 6.17 -2.17; Ti -3.25 6.89 -2.17; Ti 1.10 1.81 -2.17; Ti 4.00 2.54 -2.17; Ti 6.90 3.26 -2.17; Ti 9.80 3.99 -2.17; Ti -3.98 9.79 -2.17; Ti -1.08 10.52 -2.17; Ti 7.63 0.36 -2.17; Ti 10.53 1.09 -2.17; N -2.17 8.71 -2.15; N 0.74 9.43 -2.15; N 3.64 10.16 -2.15; N -1.44 5.80 -2.15; N 1.46 6.53 -2.15; N 4.36 7.25 -2.15; N 7.26 7.98 -2.15; N -0.72 2.90 -2.15; N 2.19 3.63 -2.15; N 5.09 4.35 -2.15; N 7.99 5.08 -2.15; N 0.01 0.00 -2.15; N 2.91 0.73 -2.15; N 5.81 1.45 -2.15; N 8.72 2.18 -2.15; Ti -2.17 8.71 -0.15; Ti 0.74 9.43 -0.15; Ti 3.64 10.16 -0.15; Ti -1.44 5.80 -0.15; Ti 1.46 6.53 -0.15; Ti 4.36 7.25 -0.15; Ti 7.26 7.98 -0.15; Ti -0.72 2.90 -0.15; Ti 2.19 3.63 -0.15; Ti 5.09 4.35 -0.15; Ti 7.99 5.08 -0.15; Ti 0.01 0.00 -0.15; Ti 2.91 0.73 -0.15; Ti 5.81 1.45 -0.15; Ti 8.72 2.18 -0.15; N -0.35 7.62 0.00; N 2.55 8.34 0.00; N 5.45 9.07 0.00; N 0.37 4.72 0.00; N 3.27 5.44 0.00; N 6.18 6.17 0.00; N -3.25 6.89 0.00; N 1.10 1.81 0.00; N 4.00 2.54 0.00; N 6.90 3.26 0.00; N 9.80 3.99 0.00; N -3.98 9.79 0.00; N -1.08 10.52 0.00; N 7.63 0.36 0.00; N 10.53 1.09 0.00"}, "layers": [{"copies": 1, "per_nm²": 0.7, "each_further_copy_eV": {"rev-vdW-DF2": 4.78, "r²SCAN+rVV10": 5.29, "optB88-vdW": 4.63, "RPBE": 6.35, "range": "1.72 eV, 33% of their mean size (0.66 eV without RPBE)", "signs": "agree"}, "in_rev-vdW-DF2": {"copies_by_their_bonds": {"C to 1 Ti": 1}, "bonds_to_the_slab_Å": {"C–Ti": "2.64"}, "mean_bader_charge_e": -0.58, "work_function_eV": 3.55, "largest_move_of_a_slab_atom_Å": 0.17, "structure_Å": "C -0.73 4.31 2.59; C 0.46 3.54 2.58; C 1.56 4.43 2.47; C 1.05 5.76 2.42; C -0.37 5.68 2.49"}}, {"copies": 2, "per_nm²": 1.5, "each_further_copy_eV": {"rev-vdW-DF2": 4.74, "r²SCAN+rVV10": 5.27, "optB88-vdW": 4.58, "RPBE": 6.44, "range": "1.86 eV, 35% of their mean size (0.69 eV without RPBE)", "signs": "agree"}, "mean_of_all_copies_eV": {"rev-vdW-DF2": 4.76, "r²SCAN+rVV10": 5.28, "optB88-vdW": 4.61, "RPBE": 6.4}, "in_rev-vdW-DF2": {"copies_by_their_bonds": {"C to 1 Ti": 2}, "bonds_to_the_slab_Å": {"C–Ti": "2.65"}, "to_the_nearest_other_copy_Å": "3.89", "mean_bader_charge_e": -0.56, "work_function_eV": 3.85, "largest_move_of_a_slab_atom_Å": 0.18, "structure_Å": "C 1.43 4.09 2.42; C 1.28 5.51 2.48; C -0.11 5.79 2.57; C -0.81 4.56 2.58; C 0.13 3.51 2.48; C 7.40 6.13 2.53; C 6.66 7.34 2.42; C 5.27 7.00 2.44; C 5.17 5.59 2.55; C 6.48 5.05 2.60"}}, {"copies": 3, "per_nm²": 2.2, "each_further_copy_eV": {"rev-vdW-DF2": 4.7, "r²SCAN+rVV10": 5.24, "optB88-vdW": 4.52, "RPBE": 6.46, "range": "1.94 eV, 37% of their mean size (0.72 eV without RPBE)", "signs": "agree"}, "mean_of_all_copies_eV": {"rev-vdW-DF2": 4.74, "r²SCAN+rVV10": 5.27, "optB88-vdW": 4.58, "RPBE": 6.42}, "in_rev-vdW-DF2": {"copies_by_their_bonds": {"C to 1 Ti": 3}, "bonds_to_the_slab_Å": {"C–Ti": "2.63 to 2.65"}, "to_the_nearest_other_copy_Å": "3.87 to 3.98", "mean_bader_charge_e": -0.55, "work_function_eV": 4.09, "largest_move_of_a_slab_atom_Å": 0.18, "structure_Å": "C 6.10 7.37 2.56; C 7.28 6.59 2.58; C 6.91 5.22 2.49; C 5.49 5.16 2.42; C 4.99 6.50 2.46; C 2.33 1.74 2.52; C 1.62 2.98 2.41; C 0.23 2.68 2.44; C 0.08 1.27 2.55; C 1.38 0.70 2.60; C 8.72 -0.20 2.42; C 8.44 1.20 2.46; C 7.03 1.36 2.55; C 6.44 0.07 2.58; C 7.48 -0.89 2.50"}}, {"copies": 4, "per_nm²": 3.0, "each_further_copy_eV": {"rev-vdW-DF2": 5.15, "r²SCAN+rVV10": 5.69, "optB88-vdW": 4.95, "RPBE": 7.14, "range": "2.19 eV, 38% of their mean size (0.74 eV without RPBE)", "signs": "agree"}, "mean_of_all_copies_eV": {"rev-vdW-DF2": 4.84, "r²SCAN+rVV10": 5.37, "optB88-vdW": 4.67, "RPBE": 6.6}, "in_rev-vdW-DF2": {"copies_by_their_bonds": {"C to 1 Ti": 2, "C to 1 Ti (×2)": 2}, "bonds_to_the_slab_Å": {"C–Ti": "2.48 to 2.67"}, "to_the_nearest_other_copy_Å": "3.28 to 3.68", "mean_bader_charge_e": -0.54, "work_function_eV": 4.4, "largest_move_of_a_slab_atom_Å": 0.18, "structure_Å": "C 4.13 9.03 2.56; C 5.16 8.06 2.55; C 6.40 8.73 2.49; C 6.14 10.13 2.42; C 4.73 10.31 2.48; C 1.09 3.46 2.48; C 1.70 4.73 2.56; C 0.67 5.71 2.56; C -0.58 5.04 2.49; C -0.33 3.64 2.42; C 6.13 3.06 2.71; C 7.50 2.69 2.78; C 8.27 3.85 2.60; C 7.40 4.94 2.35; C 6.06 4.44 2.43; C -2.46 9.94 2.59; C -1.59 8.84 2.36; C -0.24 9.35 2.43; C -0.31 10.73 2.69; C -1.68 11.10 2.76"}}, {"copies": 5, "per_nm²": 3.7, "each_further_copy_eV": {"rev-vdW-DF2": 7.12, "r²SCAN+rVV10": 7.75, "optB88-vdW": 6.96, "RPBE": 8.94, "range": "1.98 eV, 26% of their mean size (0.79 eV without RPBE)", "signs": "agree"}, "mean_of_all_copies_eV": {"rev-vdW-DF2": 5.3, "r²SCAN+rVV10": 5.85, "optB88-vdW": 5.13, "RPBE": 7.07}, "in_rev-vdW-DF2": {"copies_by_their_bonds": {"C to 1 Ti": 3, "C to 1 Ti (×2)": 2}, "bonds_to_the_slab_Å": {"C–Ti": "2.37 to 2.60"}, "to_the_nearest_other_copy_Å": "3.05 to 3.42", "mean_bader_charge_e": -0.51, "work_function_eV": 4.62, "largest_move_of_a_slab_atom_Å": 0.2, "structure_Å": "C 1.77 7.76 4.38; C 1.69 6.63 3.56; C 1.00 6.98 2.36; C 0.60 8.38 2.51; C 1.10 8.83 3.74; C 4.52 10.07 3.19; C 5.38 9.16 3.81; C 5.11 7.88 3.28; C 4.12 7.98 2.30; C 3.72 9.38 2.24; C 0.57 3.18 2.47; C 1.98 2.97 2.37; C 2.21 1.56 2.43; C 0.96 0.92 2.54; C -0.05 1.92 2.54; C 7.92 2.79 3.03; C 6.74 3.56 3.22; C 5.64 2.78 2.82; C 6.12 1.52 2.34; C 7.56 1.55 2.50; C -2.20 6.97 2.62; C -2.84 8.21 2.39; C -4.24 7.94 2.26; C -4.43 6.54 2.38; C -3.16 5.94 2.59"}}, {"copies": 6, "per_nm²": 4.5, "each_further_copy_eV": {"rev-vdW-DF2": 7.74, "r²SCAN+rVV10": 8.38, "optB88-vdW": 7.47, "RPBE": 9.27, "range": "1.80 eV, 22% of their mean size (0.91 eV without RPBE)", "signs": "agree"}, "mean_of_all_copies_eV": {"rev-vdW-DF2": 5.7, "r²SCAN+rVV10": 6.27, "optB88-vdW": 5.52, "RPBE": 7.43}, "in_rev-vdW-DF2": {"copies_by_their_bonds": {"C to 1 Ti": 6}, "bonds_to_the_slab_Å": {"C–Ti": "2.22 to 2.32"}, "to_the_nearest_other_copy_Å": "3.01 to 3.10", "mean_bader_charge_e": -0.47, "work_function_eV": 4.89, "largest_move_of_a_slab_atom_Å": 0.17, "structure_Å": "C -0.99 5.46 3.47; C 0.18 4.76 3.85; C 0.25 3.58 3.10; C -0.87 3.52 2.23; C -1.64 4.74 2.46; C 9.17 1.84 3.47; C 10.34 1.14 3.85; C 10.41 -0.04 3.11; C 9.29 -0.10 2.23; C 8.52 1.11 2.46; C 5.15 2.49 3.76; C 3.79 2.94 3.78; C 3.65 3.97 2.86; C 4.94 4.20 2.23; C 5.85 3.25 2.84; C -2.83 9.74 3.76; C -4.19 10.19 3.78; C -4.33 11.22 2.86; C -3.04 11.45 2.23; C -2.13 10.51 2.84; C 7.32 6.12 3.76; C 5.97 6.57 3.78; C 5.83 7.60 2.86; C 7.12 7.82 2.23; C 8.03 6.88 2.84; C 1.19 9.09 3.47; C 2.36 8.39 3.85; C 2.43 7.21 3.11; C 1.31 7.15 2.23; C 0.54 8.37 2.46"}}], "denser_layers": "With 7 copies PET-MAD's relaxations left no such layer: a copy rose out of contact with the slab (48 starts); two copies came within bonding distance (16 starts). DFT didn't try that count. So the last row is where the search ended, and a real layer may saturate before or after it.", "whether_the_methods_agree_on_further_copies": {"margin_eV": 0.05, "on_each_member's_sign": {"agree": 6, "disagree": 0}, "on_each_pair's_order": {"agree": 12, "disagree": 2, "too_close_to_tell": 1}}, "run_times": ["a search for a fragment's layers with the learned potential PET-MAD (190 atoms): 9,556 s on 16 vCPUs (Intel Xeon).", "anneals by molecular dynamics, and relaxations with a learned potential, and not DFT, 6 runs (130 to 180 atoms): 102 to 158 s each on one shared H100.", "relaxations with a learned potential, and not DFT, 6 runs (130 to 180 atoms): 2 to 4 s each on one shared H100.", "rev-vdW-DF2 relaxation of a slab in our DFT code, 27 runs (120 to 180 atoms): 53 to 1,018 s each on 16 vCPUs (AMD EPYC, Intel Xeon).", "rev-vdW-DF2 single point on a slab in our DFT code, with a search for lower electronic states, 8 runs (120 to 180 atoms): 85 to 949 s each on 16 vCPUs (AMD EPYC, Intel Xeon).", "r²SCAN+rVV10 single point on a slab in our DFT code, with a search for lower electronic states, 7 runs (120 to 180 atoms): 200 to 453 s each on 16 vCPUs (AMD EPYC, Intel Xeon).", "optB88-vdW single point on a slab in our DFT code, with a search for lower electronic states, 7 runs (120 to 180 atoms): 63 to 189 s each on 16 vCPUs (AMD EPYC, Intel Xeon).", "RPBE single point on a slab in our DFT code, with a search for lower electronic states, 7 runs (120 to 180 atoms): 34 to 165 s each on 16 vCPUs (AMD EPYC, Intel Xeon)."]}